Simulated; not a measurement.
{"film": "amorphous Ta₃N₅", "guest": "Mg", "charge": "+2", "method": "Plane-wave PAW DFT in our DFT code, at Γ, in fixed periodic cells with one added atom of the guest. Many starts were proposed by a learned potential, and r²SCAN found every structure here, with a cutoff of 330 eV, coarse grids and a held total spin. Energies are single points at those structures, with a free spin and the program's search for lower electronic states, in r²SCAN, r²SCAN+rVV10 and PBEsol at 570 eV, and in HSE06 and DD-PBE0 at 510 eV. (The cutoffs are smooth, and the program's warnings quote their upper ends, 10% higher.) Another method may prefer another site, spin or path than r²SCAN's. DD-PBE0 is PBE0 with 1/ε∞ of exact exchange, here 0.11. A full shell with a wide gap was tested for a magnetic state only in r²SCAN. There is no spin–orbit coupling, and no thermal or zero-point term. A cell's highest filled and lowest empty Kohn–Sham levels are given where they lie at the guest, shifted for its images, which can put them outside the gap.", "cells": "The film is modelled by 5 periodic cells, with no surface, which were chosen from 8 for a low energy and a wide gap. They were quenched from the melt, with springs to keep hot anions from pairing: 3 by the learned potential NEP89, under 1 GPa, at a median of about 40 K/ps and 2 by the learned potential PET-MAD-S 1.6 at a median of about 300 K/ps. The learned potential PET-MAD-S 1.6 then annealed each briefly and kept whichever of 230 or more local disturbances lowered it, and r²SCAN+rVV10 relaxed it to zero stress. This record uses 2 of them.", "check_against_measurements": "This film and charge haven't been checked. In the method's main check, which it missed, singly charged ions' barriers in SiO₂ and As₂Se₃ were about a quarter too low. Six looser comparisons were from 56% too low to 31% too high, and four disputed or doubtful measurements were missed by factors of 2 to 9.", "known_errors": "Cells' barriers scatter by a median 21% of their mean. A missed chain leaves a barrier too high, and a missed site too low. Searched twice as hard from another seed, 11 barriers under 2.8 eV moved by a mean of 7% (37% at worst). Higher ones are usually too high: 11 moved by a mean of 12% (39% at worst), mostly downwards. The RPA, at r²SCAN's structures, differed from 113 full shells' barriers by a mean of 4%, and VASP's r²SCAN from 14 barriers by 1%. In cells four times as large, 9 barriers at charge +1 moved by a mean of 1.4%, and 3 other saddles weren't found again. Real films have rarer and deeper traps, and other defects, than a few small cells do.", "film_alone": {"atoms_in_a_cell": {"N": 70, "Ta": 42}, "density_g_per_cm3": 10.28, "r²SCAN_permittivity_at_Γ_as_a_median_of_three_cells": {"static": 42.15, "optical": 8.98}, "gap_at_Γ_eV": {"r²SCAN": 1.71, "r²SCAN+rVV10": 1.7, "PBEsol": 1.41, "HSE06": 2.33, "DD-PBE0": 2.14}}, "definitions": "A cell's barrier is the highest top on the lowest chain of hops found that takes the guest from its lowest site to a site at least 10 Å away, and counts from the lowest site. The search, in r²SCAN, pulled the guest from the low sites in many directions, ran elastic bands between some of them, converged the saddles that mattered, and relaxed to both sides of each. The other methods were run only at the first site and r²SCAN's one or two highest tops, so they can miss their own highest. It's that atom's own barrier, with no field and no other defect. The charge is the whole cell's, and the barrier has no correction for its images. The film's strain energy is that of its atoms as they stand, with the guest taken away, over the untouched film. Its lasting change compares the last site with the first, each emptied and relaxed. Two of the film's atoms count as bonded up to 0.33 Å over their covalent radii's sum, unless both are Si, Ge, B or P and they share two or more N, O or C neighbours. A bond is listed as broken or made only if their distance also changes by over 0.5 Å, and a metal's contacts with metals, Si or Ge aren't listed.", "this_charge's_mean_energy_over_the_stablest_at_mid-gap_eV": {"r²SCAN": 0.0, "HSE06": 0.0}, "mean_barrier_eV": {"r²SCAN": 3.29, "r²SCAN+rVV10": 3.32, "PBEsol": 2.92, "HSE06": 3.15, "DD-PBE0": 3.18}, "methods_spread_percent_of_r²SCAN's": 12, "methods_agree_on_the_cells'_order": true, "rates": {"about": "log₁₀ of the rate a second of such a move, from each method's mean barrier, with an assumed prefactor of 10¹³ a second, no field, and the film and the charge unchanged. An error of 0.2 eV is 1.5 powers of ten at 400 °C.", "100 °C": {"r²SCAN": -31.4, "r²SCAN+rVV10": -31.8, "PBEsol": -26.4, "HSE06": -29.5, "DD-PBE0": -29.9, "r²SCAN's_slowest_and_fastest_cells": [-38.2, -24.6]}, "400 °C": {"r²SCAN": -11.6, "r²SCAN+rVV10": -11.9, "PBEsol": -8.9, "HSE06": -10.6, "DD-PBE0": -10.8, "r²SCAN's_slowest_and_fastest_cells": [-15.4, -7.8]}}, "by_cell": {"cell 1": {"search": "7 paths that a learned potential proposed, 220 pulls and 9 bands met 58 sites and 25 converged saddles, in 9,213 force calls, of which the last 4,792 gained little or nothing.", "barrier_eV": {"r²SCAN": 3.79, "r²SCAN+rVV10": 3.82, "PBEsol": 3.34, "HSE06": 3.66, "DD-PBE0": 3.67}, "r²SCAN": {"lowest_site": {"film's_bonds_changed": "none", "neighbours_Å": "N 2.12, N 2.20, N 2.23, N 2.30", "guest's_Bader_charge_e": 1.74, "cell's_moment_μB": 0, "film's_strain_energy_eV": 1.13, "atoms_within_3.6_Å_of_the_guest_xyz": "N 1.68 -0.09 -1.29; N -1.59 0.99 -1.15; N -0.39 -1.77 1.30; N 1.09 1.94 0.58; N -2.36 0.26 1.57; Ta -3.06 0.07 -0.24; N -2.49 -1.61 -1.00; Ta 2.47 1.86 -0.97; Ta -1.40 -1.15 2.91; N 2.25 -0.01 2.59; Ta -1.19 2.33 -2.38; Ta 2.76 -1.79 -1.31"}, "highest_top": {"distance_from_the_lowest_site_Å": 3.2, "film's_bonds_changed_since_then": {"made": {"Ta–N": 1}}, "neighbours_Å": "N 1.93, N 1.99, N 2.06, N 2.55", "guest's_Bader_charge_e": 1.71, "cell's_moment_μB": 0, "film's_strain_energy_eV": 2.67, "atoms_within_3.6_Å_of_the_guest_xyz": "N -0.74 -0.82 1.59; N 1.32 0.72 -1.30; N -1.49 1.34 -0.47; N 1.06 -2.18 -0.77; Ta -0.34 1.15 -2.40; Ta -1.69 1.11 1.78; N 0.18 2.06 1.78; Ta 2.56 -0.80 -0.62; N -1.04 -0.80 -2.45; N 2.39 -0.88 1.26; Ta 0.40 -2.58 1.30; Ta -0.17 -2.57 -2.41"}, "hops": [{"top_eV": 3.79, "neighbours_at_the_top_Å": "N 1.93, N 1.99, N 2.06, N 2.55", "next_site_eV": 1.22, "neighbours_there_Å": "N 2.02, N 2.05, N 2.19, N 2.19, N 2.60", "guest_moves_Å": 5.8, "film's_largest_move_Å": 0.3, "lesser_sites_passed": 2}, {"top_eV": 2.68, "neighbours_at_the_top_Å": "N 1.94, N 2.03, N 2.39, N 2.58, N 2.62, Ta 2.84", "next_site_eV": 1.74, "neighbours_there_Å": "N 2.12, N 2.20, N 2.27, N 2.31, N 2.32", "guest_moves_Å": 3.7, "film's_largest_move_Å": 0.4}, {"top_eV": 3.05, "neighbours_at_the_top_Å": "N 2.00, N 2.00, N 2.03, N 2.20, Ta 2.67", "next_site_eV": 0.04, "neighbours_there_Å": "N 2.15, N 2.18, N 2.18, N 2.33", "guest_moves_Å": 4.7, "film's_largest_move_Å": 0.5, "lesser_sites_passed": 1}], "film's_bonds_changed_at_the_end": "none", "lasting_change_in_the_film_eV": 0.0}}, "cell 2": {"search": "3 paths that a learned potential proposed, 288 pulls and 14 bands met 101 sites and 29 converged saddles, in 11,488 force calls, of which the last 4,010 gained little or nothing.", "barrier_eV": {"r²SCAN+rVV10": 2.82, "PBEsol": 2.5, "HSE06": 2.64, "DD-PBE0": 2.7}, "r²SCAN": {"lowest_site": {"film's_bonds_changed": {"broken": {"Ta–N": 9}, "made": {"Ta–N": 15}}, "neighbours_Å": "N 2.15, N 2.17, N 2.21, N 2.21, N 2.29", "guest's_Bader_charge_e": 1.73, "cell's_moment_μB": 0, "film's_strain_energy_eV": 0.85, "atoms_within_3.6_Å_of_the_guest_xyz": "N 0.72 1.60 -1.25; N -1.79 0.18 -1.21; N 0.46 1.12 1.85; N -0.70 -2.10 0.00; N 1.86 -0.94 -0.97; N 0.62 -1.81 2.08; Ta 1.42 -2.52 0.12; Ta 2.49 0.86 -1.61; Ta -1.24 1.89 -2.15; Ta -2.73 -1.76 -0.42; Ta -3.08 1.13 0.53; N -1.85 2.61 0.99; Ta 2.21 2.09 1.47; Ta 0.95 -0.30 3.27; N -2.77 -0.04 2.01"}, "highest_top": {"distance_from_the_lowest_site_Å": 4.7, "film's_bonds_changed_since_then": {"broken": {"Ta–N": 1}, "made": {"Ta–N": 1}}, "neighbours_Å": "N 1.91, N 2.02, N 2.10, N 2.33, N 2.34, Ta 2.58, N 2.62", "guest's_Bader_charge_e": 1.7, "cell's_moment_μB": 0, "film's_strain_energy_eV": 1.85, "atoms_within_3.6_Å_of_the_guest_xyz": "N -0.63 -1.44 -1.08; N -0.61 1.16 1.54; N 0.87 -1.11 1.55; N -0.17 1.44 -1.82; N 1.51 1.76 0.28; Ta -0.52 2.53 0.02; N -2.20 1.37 -0.34; Ta 1.38 0.75 2.15; Ta -0.02 -0.28 -2.73; Ta 0.10 -2.70 0.55; N 1.79 -1.01 -2.41; N 2.06 -2.52 -0.17; N -1.63 -2.52 1.33; Ta -1.57 0.54 3.12; N 3.31 -0.02 1.39"}, "hops": [{"top_eV": 2.36, "neighbours_at_the_top_Å": "N 1.93, N 2.04, N 2.17, N 2.18, N 2.64", "next_site_eV": 0.93, "neighbours_there_Å": "N 2.02, N 2.06, N 2.16, N 2.19, N 2.42, N 2.62", "guest_moves_Å": 4.5, "film's_largest_move_Å": 0.5, "lesser_sites_passed": 1}, {"neighbours_at_the_top_Å": "N 1.91, N 2.02, N 2.10, N 2.33, N 2.34, Ta 2.58, N 2.62", "next_site_eV": 0.1, "neighbours_there_Å": "N 2.01, N 2.05, N 2.05, N 2.13, N 2.46", "guest_moves_Å": 4.0, "film's_largest_move_Å": 0.3}, {"top_eV": 0.75, "neighbours_at_the_top_Å": "N 1.93, N 2.03, N 2.08", "next_site_eV": 0.49, "neighbours_there_Å": "N 2.04, N 2.15, N 2.22, N 2.45, N 2.68", "guest_moves_Å": 2.8, "film's_largest_move_Å": 0.6, "lesser_sites_passed": 1}, {"top_eV": 1.0, "neighbours_at_the_top_Å": "N 2.11, N 2.15, N 2.24", "next_site_eV": 0.82, "neighbours_there_Å": "N 2.09, N 2.12, N 2.18, N 2.22, N 2.27", "guest_moves_Å": 2.2, "film's_largest_move_Å": 0.7}], "film's_bonds_changed_at_the_end": "none", "lasting_change_in_the_film_eV": 0.0}}}, "run_times": ["further relaxations at one charge, in r²SCAN at the searches' cutoff, in our DFT code, 2 runs (113 atoms): 3,546 to 3,892 s each on 8 vCPUs (Intel Xeon).", "a stretch of the search for hops, in r²SCAN at the searches' cutoff, in our DFT code, 7 runs (113 atoms): 2,770 to 7,612 s each on 16 vCPUs (AMD EPYC, AMD EPYC 9755, Intel Xeon, Intel Xeon 6975P-C, Intel Xeon Platinum 8488C).", "searches for saddles and their ends with a learned potential, and not DFT, 4 runs (113 atoms): 345 to 693 s each on one shared H100.", "saddles from proposed paths, in r²SCAN at the searches' cutoff, in our DFT code, 2 runs (113 atoms): 4,588 to 9,587 s each on 8 vCPUs (Intel Xeon).", "bands that could complete a lower chain, in r²SCAN at the searches' cutoff, in our DFT code, 2 runs (113 atoms): 14 to 31 s each on one H100.", "single points in r²SCAN, with the search for lower states, in our DFT code, 6 runs (112 to 113 atoms): 279 to 1,052 s each on 8 vCPUs (AMD EPYC, AMD EPYC 9755, Intel Xeon).", "single points in r²SCAN, then r²SCAN+rVV10, then PBEsol, with the search for lower states, in our DFT code, 4 runs (113 atoms): 239 to 282 s each on 8 vCPUs (AMD EPYC, AMD EPYC 9755).", "single points in HSE06, then DD-PBE0, with the search for lower states, in our DFT code, 4 runs (113 atoms): 19 to 27 s each on one H100.", "relaxations of the film with the guest taken out, in r²SCAN at the searches' cutoff, in our DFT code, 2 runs (112 atoms): 200 to 289 s each on 4 vCPUs (AMD EPYC, AMD EPYC 9755)."]}